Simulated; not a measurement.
{"formula": "Ca2Ir4ZnAs3", "space_group": "P-4m2", "property": "Bader charges", "method": {"name": "r²SCAN, with Bader's analysis of the density", "program": "our DFT code", "known_error": "In our tests on over 100 crystals, our DFT code's and VASP's mean charges of an element differed by 0.01 e in the median, and by about 0.3 e at most, in perchlorates, where our DFT code's match a calculation with all the electrons."}, "notes": ["Sites are numbered by element in the order of the structure's list, and are given only where an element's atoms differ by 0.05 e or more.", "A Bader charge is not an oxidation state: in a salt it's usually smaller, and in an alloy it also counts how the atoms share the space.", "Our own script averages the atoms' charges, and gives any maximum of the density on a bond between two like atoms of a non-metal or metalloid to those atoms.", "Electrons between the atoms, as in an electride, count as an atom's unless the density has a maximum there.", "The values leave out spin–orbit coupling."], "structure": {"cell": {"a": 4.156, "c": 10.247}, "sites": [["Ca", "2g", 0, 0.5, 0.2547], ["Ir", "1a", 0, 0, 0], ["Ir", "1b", 0.5, 0.5, 0], ["Ir", "2g", 0, 0.5, 0.6331], ["Zn", "1c", 0.5, 0.5, 0.5], ["As", "1d", 0, 0, 0.5], ["As", "2g", 0, 0.5, 0.8637]], "relaxed_in": "r²SCAN", "starting_structure": "a calculated one from the Alexandria database"}, "values": {"mean_charges_e": {"Ca": 1.43, "Ir": -0.79, "Zn": 0.44, "As": -0.05}, "charges_of_unlike_sites_e": {"Ir1": -0.52, "Ir2": -0.55, "Ir3": -1.04, "As1": -0.13, "As2": -0.01}, "mean_basin_volumes_Å3": {"Ca": 12.9, "Ir": 22.0, "Zn": 12.4, "As": 17.0}}, "ground_state": {"method": "r²SCAN", "program": "our DFT code", "energy_above_hull_meV_per_atom": 33, "magnetic_order": "none"}, "run_times": {"this_property": ["Our DFT code, r²SCAN single point with Bader charges (10 atoms, 486 k-points): 47 s on 4 vCPUs (AMD EPYC)."]}}